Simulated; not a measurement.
{"formula": "Pt3B", "space_group": "P222_1", "property": "relaxed structure and formation energy", "method": {"name": "r²SCAN", "program": "our DFT code", "known_error": "On alloys and other crystals with few anions or none in our tests, it missed measured formation enthalpies by 0.05 eV per atom and volumes by 1.5% on average. Its competing phases and elements may have used one too. Put on one zero, their energies agreed within 0.13 meV per atom in nine of ten, but about one magnetic run in fifty ended in another state."}, "notes": ["A learned potential took the relaxation's first steps, and DFT finished it. No distortion of lower symmetry was looked for, except any that an order of spins or orbitals brings, so the crystal may be unstable against one.", "The values with spin–orbit coupling rest on a further run, with no atom moved. All the others leave it out. In our tests on six compounds, our DFT code and VASP differed by 0.01 eV per atom on average in the coupling's effect on the formation energy.", "The hull is built from a list of measured and predicted phases of these elements, in the same method. Most of those were relaxed by a learned potential and then loosely by DFT, which in a few left the potential's cell as it was.", "In our tests the cohesive energies of 22 transition metals missed by 0.4 eV per atom on average, and a compound carries its elements' errors in proportion.", "The states at the Fermi level are averaged over about 0.1 eV.", "A label such as Pt1 counts that element's sites, in the structure's order.", "The formation energy is relative to fcc Pt and α-rhombohedral B."], "structure": {"cell": {"a": 3.828, "b": 7.262, "c": 3.966}, "sites": [["Pt", "2a", 0.2617, 0, 0], ["Pt", "2c", 0, 0.3475, 0.25], ["Pt", "2d", 0.5, 0.6475, 0.25], ["B", "2c", 0, 0.7833, 0.25]], "relaxed_in": "r²SCAN", "before_relaxation": {"source": "a guess, made by putting other elements into another crystal's structure, and relaxing or resizing it with learned potentials", "space_group": "P222_1", "cell": {"a": 3.834, "b": 7.241, "c": 3.984}, "sites": [["Pt", "2a", 0.2609, 0, 0], ["Pt", "2c", 0, 0.3472, 0.25], ["Pt", "2d", 0.5, 0.6469, 0.25], ["B", "2c", 0, 0.7826, 0.25]]}}, "values": {"formation_energy_eV_per_atom": -0.238, "energy_above_hull_meV_per_atom": 0, "cohesive_energy_eV_per_atom": 6.05, "band_gap_eV": 0.0, "states_at_fermi_level_per_eV_per_atom": 0.46, "unenhanced_sommerfeld_coefficient_mJ_per_K2_per_mol_of_atoms": 1.09, "density_g_per_cm3": 17.95, "volume_Å3_per_atom": 13.78, "magnetic_order": "none", "formation_energy_with_spin_orbit_eV_per_atom": -0.204, "band_gap_with_spin_orbit_eV": 0.0, "states_at_fermi_level_with_spin_orbit_per_eV_per_atom": 0.47, "dimensions_of_bonding": 3, "is_polar": false, "nearest_neighbours_Å": {"Pt–B": 2.11}, "neighbours": {"Pt1": "2 B at 2.11 Å (123° apart) and 8 Pt (2 at 2.69, 2 at 2.82 and 4 at 2.89 Å)", "Pt2": "2 B at 2.20 Å (129° apart) and 10 Pt at 2.76 to 2.97 Å", "Pt3": "2 B at 2.15 Å (125° apart) and 10 Pt at 2.76 to 2.92 Å", "B": "6 Pt (2 at 2.11, 2 at 2.15 and 2 at 2.20 Å) [BPt₆ trigonal prism]"}, "lowest_mixture_of_other_formulas": [{"formula": "Pt2B", "space_group": "Pnnm", "share_of_atoms": 0.562, "formation_energy_eV_per_atom": -0.285, "structure_is_by_analogy": true}, {"formula": "Pt6B", "space_group": "Cc", "share_of_atoms": 0.438, "formation_energy_eV_per_atom": -0.128, "structure_is_from": "our own calculations"}], "energy_above_that_mixture_meV_per_atom": -22}, "notes_on_the_results": {"notes": ["Another structure of this formula, one built by analogy with a form of Pd₃B, in space group Pnma, lies 60 meV per atom above the crystal.", "The relaxed crystal is itself among the listed phases, one built by analogy with a form of Be₃B.", "No lower state came from starting with parallel spins."]}, "run_times": {"relaxation_and_ground_state": ["The learned potential PET-MAD, first guess at the structure, which DFT may not use (8 atoms): 12 s on 4 vCPUs (AMD EPYC).", "Our DFT code, r²SCAN single point, 5 runs (8 atoms): from 11 s (72 k-points, spin-polarised) to 27 s (800 k-points) on 4 vCPUs (AMD EPYC), summing to 85 s.", "Our DFT code, r²SCAN relaxation, 2 runs (8 atoms): 7 s (336 k-points, 6 steps) and 11 s (800 k-points, 4 steps) on 16 vCPUs (AMD EPYC).", "Our DFT code, r²SCAN single point with band energies (8 atoms, 392 k-points, bands at 342 k-points): 14 s on 16 vCPUs (AMD EPYC).", "Our DFT code, r²SCAN single point with density of states (8 atoms, 160 k-points, 1,280-point k-mesh for the density of states): 25 s on 4 vCPUs (AMD EPYC).", "Our DFT code, r²SCAN+SOC single point with density of states (8 atoms, 160 k-points, 1,280-point k-mesh for the density of states): 34 s on 16 vCPUs (AMD EPYC).", "Together these used 26 vCPU-minutes."]}}